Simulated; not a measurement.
{"formula": "Cu8SeS5", "space_group": "F-43m", "property": "Bader charges", "method": {"name": "r²SCAN, with Bader's analysis of the density", "program": "our DFT code", "known_error": "In our tests on over 100 crystals, our DFT code's and VASP's mean charges of an element differed by 0.01 e in the median, and by about 0.3 e at most, in perchlorates, where our DFT code's match a calculation with all the electrons."}, "notes": ["A Bader charge is not an oxidation state: in a salt it's usually smaller, and in an alloy it also counts how the atoms share the space.", "Our own script averages the atoms' charges, and gives any maximum of the density on a bond between two like atoms of a non-metal or metalloid to those atoms.", "Electrons between the atoms, as in an electride, count as an atom's unless the density has a maximum there."], "structure": {"cell": {"a": 9.759}, "sites": [["Cu", "16e", 0.3826, 0.3826, 0.3826], ["Cu", "16e", 0.8604, 0.8604, 0.8604], ["Se", "4a", 0, 0, 0], ["S", "4c", 0.25, 0.25, 0.25], ["S", "16e", 0.6231, 0.6231, 0.6231]], "relaxed_in": "r²SCAN", "starting_structure": "a calculated one from the Alexandria database"}, "values": {"mean_charges_e": {"Cu": 0.6, "Se": -0.68, "S": -0.82}, "mean_basin_volumes_Å3": {"Cu": 13.1, "Se": 27.4, "S": 20.0}}, "ground_state": {"method": "r²SCAN", "program": "our DFT code", "energy_above_hull_meV_per_atom": 65, "magnetic_order": "none"}, "run_times": {"this_property": ["Our DFT code, r²SCAN single point with Bader charges (14 atoms, 7×7×7 k-mesh): 25 s on 4 vCPUs (AMD EPYC)."]}}